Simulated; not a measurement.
{"formula": "Sc2Se", "space_group": "P6_3/mmc", "property": "relaxed structure and formation energy", "method": {"name": "r²SCAN", "program": "dft", "known_error": "On compounds other than oxides and halides in our tests, it missed measured formation enthalpies by 0.06 eV per atom and volumes by 1.6% on average. Its competing phases and elements may have used any of our builds. Put on one zero, their energies agreed within 0.13 meV per atom in nine of ten, but about one magnetic run in fifty ended in another state."}, "notes": ["A learned potential took the relaxation's first steps, and DFT finished it. No distortion of lower symmetry was looked for, except any that an order of spins or orbitals brings, so the crystal may be unstable against one.", "The hull is built from a list of measured and predicted phases of these elements, in the same method. Most of those were relaxed by a learned potential and then loosely by DFT, which in a few left the potential's cell as it was.", "In our tests the cohesive energies of 22 transition metals missed by 0.4 eV per atom on average, and a compound carries its elements' errors in proportion.", "The states at the Fermi level are averaged over about 0.1 eV.", "The formation energy is relative to hcp Sc (ferromagnetic in r²SCAN, unlike the real metal; the moments lower that metal by about 40 meV per Sc atom) and trigonal Se.", "r²SCAN can give a metal moments that are too large, or that the real one lacks, and can choose the wrong order."], "values": {"formation_energy_eV_per_atom": -1.156, "energy_above_hull_meV_per_atom": 68, "cohesive_energy_eV_per_atom": 4.68, "band_gap_eV": 0.0, "states_at_fermi_level_per_eV_per_atom": 0.72, "unenhanced_sommerfeld_coefficient_mJ_per_K2_per_mol_of_atoms": 1.69, "density_g_per_cm3": 4.14, "volume_Å3_per_atom": 22.6, "magnetic_order": "ferromagnetic", "kind_of_order_is_decided_in_this_method": true, "net_moment_μB_per_formula_unit": 1.46, "dimensions_of_bonding": 3, "is_polar": false, "nearest_neighbours_Å": {"Sc–Se": 2.74}, "neighbours": {"Sc": "3 Se at 2.74 Å and 10 Sc (3 at 3.26, 6 at 3.57 and 1 at 3.62 Å)", "Se": "6 Sc at 2.74 Å [SeSc₆ trigonal prism]"}, "lowest_mixture_of_other_formulas": [{"formula": "ScSe", "space_group": "P6_3/mmc", "share_of_atoms": 0.667, "formation_energy_eV_per_atom": -1.836, "structure_is_by_analogy": true}, {"formula": "Sc", "share_of_atoms": 0.333}], "energy_above_that_mixture_meV_per_atom": 68}, "structure": {"cell": {"a": 3.568, "c": 12.298}, "sites": [["Sc", "4f", "1/3", "2/3", 0.1029], ["Se", "2b", 0, 0, 0.25]], "relaxed_in": "r²SCAN", "before_relaxation": {"source": "a calculated one from the Alexandria database", "space_group": "P6_3/mmc", "cell": {"a": 3.573, "c": 12.333}, "sites": [["Sc", "4f", "1/3", "2/3", 0.103], ["Se", "2b", 0, 0, 0.25]]}}, "notes_on_the_results": {"notes": ["Through its 3 Se, Sc shares a face with 1 Sc, and corners with 12 Sc (Sc–Se–Sc 81 to 136°).", "Another structure of this formula, one built by analogy with a form of Sc₂Te, in space group Pnma, lies 42 meV per atom below the crystal. That structure has a formation energy of −1.198 eV per atom and 20.5 Å³ per atom, and is listed with 36 atoms in its primitive cell. On its own mesh of k-points, that structure's gap is zero in r²SCAN (a full calculation may find another magnetic order, and a gap that differs by about 1 eV).", "The ScSe in the mixture lies 33 meV per atom below a measured form, which is in space group Fm-3m (COD 1537916)."]}, "run_times": {"relaxation_and_ground_state": ["The learned potential PET-MAD, first guess at the structure, which DFT may not use (6 atoms): 12 s on 4 vCPUs (AMD EPYC).", "r²SCAN single point, 9 runs (6 atoms): from 5 s (300 k-points, light settings) to 18 s (784 k-points, spin-polarised) on 4 vCPUs (AMD EPYC), summing to 91 s.", "r²SCAN single point, 5 runs (spin-polarised, light settings): from 7 s (12 atoms, 150 k-points) to 15 s (24 atoms, 108 k-points) on 16 vCPUs (AMD EPYC), summing to 50 s.", "r²SCAN relaxation (6 atoms, 363 k-points, spin-polarised, 5 steps): 7 s on 16 vCPUs (AMD EPYC).", "r²SCAN single point with band energies (6 atoms, 784 k-points, bands at 148 k-points, spin-polarised): 9 s on 16 vCPUs (AMD EPYC).", "Together these used 24 vCPU-minutes."]}}